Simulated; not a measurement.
{"formula": "Gd4ZrO4Se4", "space_group": "C2/m", "property": "band gap", "method": {"name": "HSE06, without phonons or spin–orbit coupling", "program": "dft", "known_error": "In our tests on 150 semiconductors to which it gave 1 to 4 eV, HSE06 missed the measured gap by 0.3 eV on average, and was up to about 1 eV too narrow in ionic ones."}, "notes": ["Whether the gap is direct is judged in the zone of the magnetic cell, which is twice as large as the crystal's primitive cell and folds its bands.", "HSE06 with spin–orbit coupling isn't set up here for magnets.", "The remaining notes are on the crystal's structure and ground state.", "r²SCAN can choose the wrong magnetic order, or give one to a crystal that really has none."], "caution": "The crystal's structure or ground state is in some doubt; see the notes after the results.", "structure": {"cell": {"a": 15.833, "b": 3.799, "c": 9.91, "beta": 117.1}, "sites": [["Gd", "4i", 0.2249, 0, 0.3317], ["Gd", "4i", 0.4735, 0, 0.6639], ["Zr", "2a", 0, 0, 0], ["O", "4i", 0.0542, 0, 0.2315], ["O", "4i", 0.3161, 0, 0.5881], ["Se", "4i", 0.1155, 0, 0.6294], ["Se", "4i", 0.3727, 0, 0.982]], "relaxed_in": "r²SCAN", "starting_structure": "a calculated one from the Open Quantum Materials Database"}, "values": {"band_gap_eV": 1.8, "gap_type": "indirect", "least_direct_gap_eV": 1.86, "band_gap_with_spin_orbit_eV": null}, "ground_state": {"method": "r²SCAN", "program": "dft", "energy_above_hull_meV_per_atom": 19, "band_gap_eV": 1.34, "magnetic_order": "antiferromagnetic", "kind_of_order_is_decided_in_this_method": false}, "notes_on_the_results": {"notes": ["The remaining notes are on the crystal's structure and ground state.", "The magnetic order is undecided, since the lowest states are too close to rank with confidence."]}, "run_times": {"this_property": ["HSE06 single point with band energies (26 atoms, 18 k-points, bands at 8 k-points, spin-polarised): 2.7 min on 32 vCPUs (Intel Xeon).", "PBEsol+U single point (26 atoms, 8 k-points, spin-polarised): 21 s on 4 vCPUs (Intel Xeon).", "HSE06 single point (26 atoms, 18 k-points, spin-polarised): 93 s on 32 vCPUs (Intel Xeon).", "Together these used 2.3 vCPU-hours."]}}